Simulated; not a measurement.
{"formula": "C8H8Cl2N4", "space_group": "P-1", "property": "relaxed structure and formation energy", "method": {"name": "r²SCAN+rVV10", "program": "dft", "known_error": "On molecular and organic crystals with hydrogen in our tests, none with a Hubbard U, it put 14 formation energies 0.1 eV per atom below their measured enthalpies, and made volumes 5% too small, on average. Its competing phases and elements may have used any of our builds. Put on one zero, their energies agreed within 0.13 meV per atom in nine of ten, but about one magnetic run in fifty ended in another state."}, "notes": ["A learned potential took the relaxation's first steps, and DFT finished it. No distortion of lower symmetry was looked for, except any that an order of spins or orbitals brings, so the crystal may be unstable against one.", "The hull is built from a list of measured and predicted phases of these elements, in the same method. Most of those were relaxed by a learned potential and then loosely by DFT, which in a few left the potential's cell as it was.", "The formation energy leaves out zero-point energy, which matters with so much hydrogen.", "The cohesive energy is relative to free atoms, and not to free molecules.", "An organic compound can lie far above the hull and still keep, since its bonds change only over high barriers.", "The groups are judged by their atoms' distances, and leave out bonds to metals.", "A label such as C1 counts that element's sites, in the structure's order.", "The formation energy is relative to graphite, H₂ molecules, N₂ molecules and Cl₂ molecules.", "Our list of phases has no other structure of this formula, so none was compared.", "In a crystal of molecules, the gap in r²SCAN+rVV10 was typically 35 to 45% narrower than by G₀W₀ in our tests."], "values": {"formation_energy_eV_per_atom": -0.087, "energy_above_hull_meV_per_atom": 302, "cohesive_energy_eV_per_atom": 4.73, "band_gap_eV": 3.35, "gap_is_direct": true, "least_direct_gap_eV": 3.35, "density_g_per_cm3": 1.69, "volume_Å3_per_atom": 10.34, "magnetic_order": "none", "covalent_groups_of_non_metals_per_formula_unit": {"C8H8Cl2N4": 1}, "dimensions_of_bonding": 0, "is_polar": false, "nearest_neighbours_Å": {"C–H": 1.08, "C–N": 1.31, "C–Cl": 1.72}, "neighbours": {"C1 and C8": "3 H at 1.09 Å and 1 C at 1.51 to 1.52 Å", "C2": "2 N at 1.31 and 1.33 Å (130° apart) and 1 Cl at 1.74 Å", "C3": "2 N at 1.34 and 1.36 Å and 1 C at 1.42 Å", "C4": "1 H at 1.08 Å and 2 N at 1.32 and 1.36 Å (N–C–N 115°)", "C5": "1 N at 1.37 Å and 2 C at 1.38 and 1.42 Å", "C6": "1 H at 1.09 Å, 1 N at 1.48 Å and 2 C at 1.51 and 1.52 Å", "C7": "1 N at 1.32 Å, 1 C at 1.38 Å (N–C–C 120°) and 1 Cl at 1.72 Å", "H1, H2, H3, H4, H5, H6, H7 and H8": "1 C at 1.08 to 1.09 Å", "N1, N2 and N3": "2 C at 1.31 to 1.36 Å (104 to 117° apart)", "N4": "3 C (1 at 1.36, 1 at 1.37 and 1 at 1.48 Å)", "Cl1 and Cl2": "1 C at 1.72 to 1.74 Å"}, "lowest_mixture_of_other_formulas": [{"formula": "NH4Cl", "space_group": "P-43m", "share_of_atoms": 0.545, "formation_energy_eV_per_atom": -0.706, "structure_is_from": "the Materials Project"}, {"formula": "C", "share_of_atoms": 0.364}, {"formula": "N2", "space_group": "P4_2/mnm", "share_of_atoms": 0.091, "formation_energy_eV_per_atom": -0.047, "structure_is_from": "the Materials Project"}], "energy_above_that_mixture_meV_per_atom": 302}, "measured": ["Measured at 120 K: a = 7.015 Å, b = 8.286 Å, c = 8.969 Å, α = 70.50°, β = 83.82° and γ = 74.20° (Acta Crystallographica E, 2012; COD 2235134). The relaxed volume is 3.8% smaller. In the measured cell, the relaxed fractional coordinates put every atom but H within 0.06 Å of its measured place, and every H within 0.20 Å. A measured place of H is often rough, above all where it was found with X-rays, which hardly see H and put it too near the atom that it is bonded to.", "Measured: volume 10.74 Å³/atom (120 K, diffraction)."], "structure": {"cell": {"a": 6.913, "b": 8.217, "c": 8.906, "alpha": 70.1, "beta": 83.34, "gamma": 72.98}, "sites": [["C", "2i", 0.0663, 0.309, 0.4208], ["C", "2i", 0.2381, 0.0449, 0.9061], ["C", "2i", 0.2375, 0.2983, 0.9427], ["C", "2i", 0.2539, 0.4886, 0.0485], ["C", "2i", 0.2606, 0.2075, 0.1093], ["C", "2i", 0.2744, 0.313, 0.3453], ["C", "2i", 0.2761, 0.0253, 0.1617], ["C", "2i", 0.3457, 0.4615, 0.366], ["H", "2i", 0.0442, 0.5633, 0.6333], ["H", "2i", 0.0161, 0.2018, 0.4051], ["H", "2i", 0.0738, 0.2853, 0.5483], ["H", "2i", 0.2377, 0.5923, 0.317], ["H", "2i", 0.2575, 0.6121, 0.0651], ["H", "2i", 0.355, 0.4368, 0.4936], ["H", "2i", 0.3836, 0.1837, 0.3981], ["H", "2i", 0.4939, 0.4665, 0.3096], ["N", "2i", 0.2237, 0.2171, 0.8385], ["N", "2i", 0.2346, 0.4733, 0.9081], ["N", "2i", 0.2644, 0.9436, 0.0593], ["N", "2i", 0.2706, 0.3344, 0.1739], ["Cl", "2i", 0.2267, 0.9262, 0.7797], ["Cl", "2i", 0.3147, 0.8939, 0.3588]], "relaxed_in": "r²SCAN+rVV10", "before_relaxation": {"source": "a measured one from the Crystallography Open Database", "space_group": "P-1", "cell": {"a": 7.015, "b": 8.286, "c": 8.969, "alpha": 70.5, "beta": 83.82, "gamma": 74.2}, "sites": [["C", "2i", 0.0694, 0.3061, 0.4175], ["C", "2i", 0.239, 0.0421, 0.9065], ["C", "2i", 0.2397, 0.2924, 0.9438], ["C", "2i", 0.2541, 0.4822, 0.0487], ["C", "2i", 0.2616, 0.2041, 0.1082], ["C", "2i", 0.2741, 0.3107, 0.3438], ["C", "2i", 0.2758, 0.0246, 0.1593], ["C", "2i", 0.3474, 0.4569, 0.3651], ["H", "2i", 0.0253, 0.5814, 0.633], ["H", "2i", 0.0282, 0.209, 0.402], ["H", "2i", 0.0733, 0.2879, 0.531], ["H", "2i", 0.2525, 0.5708, 0.3195], ["H", "2i", 0.2549, 0.5914, 0.0613], ["H", "2i", 0.3608, 0.4358, 0.4782], ["H", "2i", 0.3683, 0.1952, 0.3972], ["H", "2i", 0.4765, 0.4589, 0.3115], ["N", "2i", 0.2261, 0.212, 0.8393], ["N", "2i", 0.2361, 0.4672, 0.9094], ["N", "2i", 0.264, 0.9414, 0.0583], ["N", "2i", 0.2713, 0.3305, 0.173], ["Cl", "2i", 0.2268, 0.9238, 0.7809], ["Cl", "2i", 0.3119, 0.8956, 0.3547]]}}, "notes_on_the_results": {"notes": ["The strongest bonds, judged by their lengths, form separate C₈H₈N₄Cl₂ groups, and the shortest contact between those is H–H at 2.46 Å. Between atoms other than H it is C–C at 3.26 Å.", "No moments survive from a start with parallel spins.", "The band gap is direct, at the zone-boundary point k = (0.5, 0.5, 0). Here k is in the reciprocal axes of the conventional cell."]}, "run_times": {"relaxation_and_ground_state": ["The learned potential PET-MAD, first guess at the structure, which DFT may not use (44 atoms): 23 s on 4 vCPUs (Intel Xeon).", "r²SCAN+rVV10 single point (44 atoms, 24 k-points, spin-polarised): 17 s on 16 vCPUs (AMD EPYC).", "r²SCAN+rVV10 relaxation, 3 runs (44 atoms): from 9 s (24 k-points, 2 steps) to 29 s (24 k-points, 14 steps) on 16 vCPUs (AMD EPYC), summing to 59 s.", "r²SCAN+rVV10 single point with band energies, 3 runs (44 atoms, 24 k-points): from 8 s (bands at 30 k-points) to 19 s (bands at 107 k-points) on 16 vCPUs (AMD EPYC), summing to 39 s.", "Together these used 32 vCPU-minutes."]}}